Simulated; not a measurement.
{"material": "amorphous Hf₅₉Zr₂₄Al₁₇ oxide", "family": "amorphous high-κ oxides", "design": {"base": "Hf", "second": "Al", "second_percent": 17, "third": "Zr", "third_percent": 24, "fourth": null, "fourth_percent": 0, "nitrogen": 0}, "nominal_atomic_percent": {"Al": 5.83, "Hf": 20.24, "O": 65.69, "Zr": 8.23}, "method": "The learned potential PET-MAD-S 1.6 cooled 6 melts of about 99 atoms (starting temperature 4400 to 4500 K) at 96 to 290 K/ps, with its pressure corrected to DFT's, to 45% of their starting temperature, and then to 300 K in a few ps. r²SCAN+rVV10 then relaxed each glass's atoms and volume at 0 K. Springs kept the hot anions from pairing. So fast a quench leaves more disorder than a real glass has, and the composition may really crystallise or unmix. VASP then calculated the cells in r²SCAN+rVV10 at one k-point, without spin. A cell counts as relaxed if no force is over 0.15 eV/Å. A learned potential proposes how the ions follow a strain or a field, and directions in which it slides are pinned. That can leave one cell's modulus a fifth too high. The moduli are Voigt's averages, an upper bound. Neighbours are counted within 1.32 times the cation's usual distance to its three nearest anions, and their means are over the cations. The mean bond length averages each kind of bond's median. The formation energy is from the elements' crystals and molecules, whose runs had their own cutoff and k-meshes, with no correction. The electrons' responses are plain r²SCAN's. The spectrum is of independent electrons on a finer mesh, with the empty bands raised by HSE06's shift. Tauc's line is fitted where α is 30,000 to 200,000 per cm, and no gap is given where it ends well below the cells' lowest transitions. The index is at 633 nm, from ε∞ in a finite field, with that spectrum's dispersion.", "check_against_measurements": {"summary": "Against measurements on dense films and bulk glasses of oxides and oxynitrides, this method's mean error, and its root-mean-square error in a change, were: density 1% low and 5% (45 cases); Young's modulus 18% low and 21% (29 cases); index 1% high and 3% (34 cases); dielectric constant κ 3% low and 37% (76 cases); Tauc gap 13% low and 23% (31 cases, and 1 with no value). Over amorphous materials of all sorts, they were 1% high and 2% for 50 bond lengths, and 1% high and 13% for 53 coordination numbers. No formation energy or thermal conductivity was compared.", "properties": {"density": {"bar": "met", "least_change_taken_as_resolved": "12%"}, "Young's modulus": {"bar": "missed, with an error in a change of 21% (23% among films), against a bar of 11% and 64% for predicting no change", "least_change_taken_as_resolved": "26%"}, "refractive index": {"bar": "missed, with an error in a change of 4.1% among films, against a bar of 3.5% and 19% for predicting no change", "least_change_taken_as_resolved": "7%"}, "dielectric constant κ": {"bar": "missed, with an error in a change of 37% (45% among films), against a bar of 15% and 90% for predicting no change", "least_change_taken_as_resolved": "57%"}, "Tauc gap": {"bar": "missed, with an error in a change of 23%, against a bar of 9% and 39% for predicting no change", "least_change_taken_as_resolved": "26%"}, "mean bond length": {"bar": "missed, with an error in a change of 2.7% among films, against a bar of 2% and 22% for predicting no change", "least_change_taken_as_resolved": "4%"}, "mean coordination number": {"bar": "missed, with an error in a change of 13% (15% among films), against a bar of 10% and 69% for predicting no change", "least_change_taken_as_resolved": "17%"}}}, "density_g_per_cm3": {"mean": 7.742, "standard_error": 0.046, "cells": 6}, "youngs_modulus_gpa": {"mean": 163.626, "standard_error": 6.174, "cells": 6}, "refractive_index": {"mean": 2.072, "standard_error": 0.009, "cells": 4}, "static_dielectric_constant": {"mean": 18.724, "standard_error": 0.596, "cells": 4}, "tauc_gap_ev": {"mean": 5.358, "standard_error": 0.05, "cells": 4}, "mean_coordination": {"mean": 6.241, "standard_error": 0.041, "cells": 6}, "mean_bond_length_angstrom": {"mean": 2.077, "standard_error": 0.005, "cells": 6}, "formation_energy_ev_per_atom": {"mean": -3.64, "standard_error": 0.006, "cells": 6}, "reuss_lower_bound_on_youngs_modulus_gpa": 152.074, "neighbours": {"Al": {"O": {"number": 4.824, "median_distance_angstrom": 1.817}}, "Hf": {"O": {"number": 6.508, "median_distance_angstrom": 2.108}}, "O": {"Al": {"number": 0.422, "median_distance_angstrom": 1.817}, "Hf": {"number": 2.008, "median_distance_angstrom": 2.108}, "Zr": {"number": 0.828, "median_distance_angstrom": 2.135}}, "Zr": {"O": {"number": 6.571, "median_distance_angstrom": 2.135}}}, "spectrum": {"note": "Near and below the gap it includes the defect states that so fast a quench leaves.", "photon_energy_ev": [4.4, 4.9, 5.4, 5.9, 6.4, 6.9, 7.4, 7.9, 8.4], "epsilon_2": [0.0, 0.0, 0.044, 0.38, 1.252, 2.601, 3.896, 4.762, 5.062]}, "notes_on_the_results": {"remarks": ["1 of the 6 melts showed Bragg peaks at first, and ended amorphous only when cooled again, faster.", "HSE06's highest filled and lowest empty levels at Γ, which may be a defect's, lie 5.37, 5.54, 5.06, 5.05 eV apart in the cells. It puts the six levels on each side of the gap 1.15 eV further apart, on average, than r²SCAN does.", "Tauc's line is fitted to the cells' mean r²SCAN spectrum of independent electrons, raised by that much, where α is 30,000 to 200,000 cm⁻¹. α first reaches 10,000 cm⁻¹ at 5.55 eV and 100,000 cm⁻¹ at 6.25 eV.", "The cells' own indices are 2.093, 2.052, 2.062, 2.078, and those cells' mean density is 7.742 g/cm³."]}, "run_times": ["melt and quench on the learned potential PET-MAD-S 1.6 (with VASP's single points, to correct its pressure), 6 runs (97 to 99 atoms): 3,687 to 8,192 s each on 4 vCPUs (AMD EPYC, Intel Xeon).", "r²SCAN+rVV10 relaxation in VASP, 6 runs (97 to 99 atoms): 300 to 672 s each on 16 vCPUs (AMD EPYC, Intel Xeon).", "r²SCAN response to a field in VASP, 4 runs (99 atoms): 1,067 to 2,397 s each on 16 vCPUs (AMD EPYC, Intel Xeon).", "r²SCAN+rVV10 force constants in VASP, 4 runs (99 atoms): 505 to 937 s each on 16 vCPUs (AMD EPYC, Intel Xeon).", "r²SCAN+rVV10 elastic constants in VASP, 6 runs (97 to 99 atoms): 1,021 to 1,464 s each on 16 vCPUs (AMD EPYC, Intel Xeon).", "HSE06 levels in VASP, 4 runs (99 atoms): 231 to 300 s each on 16 vCPUs (AMD EPYC).", "r²SCAN optical spectrum in VASP, 4 runs (99 atoms): 561 to 799 s each on 16 vCPUs (AMD EPYC, Intel Xeon)."]}